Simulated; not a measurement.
{"formula": "Hf2Fe2Al", "space_group": "Cmmm", "property": "orbital make-up of the electronic states", "method": {"name": "r²SCAN, with Löwdin's projections of the states", "program": "our DFT code", "known_error": "In our tests on 61 crystals, our DFT code and VASP agreed within 0.05 eV on a centre and 1 point on a share nine times in ten, but another choice of orbitals often changes a share by 10 to 60% of itself, and typically moves a centre by 0.1 eV, or by 0.3 for an early metal's d and 0.7 for a metal's p."}, "notes": ["Our DFT code projects the states on free atoms' orbitals, made orthogonal by Löwdin's method, and our own script averages over energy, so counts and shares are approximate.", "A shell's centre is the mean energy of the middle 80% of its filled states, over all its element's atoms, and its marks are the means around their 10% and 90% points. Its count includes its share of the bonds, so a formally empty shell has one too.", "Energies are from the Fermi level, and states are counted down to −12 eV, or −17 for Hf 5d and Al 3p. A shell may have gaps between its marks, so its centre is a mean and needn't be a level. Weight in a distant band can pull a mark far out, and the centre too.", "Densities of states are of both spins, and are converged to about 5%, except beside narrow peaks and in dips. Those at the Fermi level are averaged over about 0.1 eV, so beside a steep edge they take in its tail.", "The rest of the states lies in shells that aren't named, such as most elements' outer s, or in no orbital, as between the atoms. Most metals' empty p shells aren't projected on, so their neighbours' counts and shares take in part of that weight.", "These states are calculated without spin–orbit coupling, which would split Hf 5d.", "The remaining notes are on the crystal's structure and ground state.", "r²SCAN puts the magnetic metals Cr, Fe and Co too low in energy beside many of their compounds, so one that has been made can seem unstable, most of all where that element is among its competing phases.", "r²SCAN can give a metal moments that are too large, or that the real one lacks, and can choose the wrong order."], "structure": {"cell": {"a": 3.59, "b": 13.595, "c": 3.391}, "sites": [["Hf", "4i", 0, 0.1263, 0], ["Fe", "4j", 0, 0.3041, 0.5], ["Al", "2c", 0.5, 0, 0.5]], "relaxed_in": "r²SCAN", "starting_structure": "a guess, made by putting other elements into a structure that a learned potential had relaxed, and scaling its cell"}, "values": {"filled_shells": {"Hf 5d": {"electrons_per_atom": 3.2, "centre_eV": -2.46, "lower_mark_eV": -4.9, "upper_mark_eV": -0.6}, "Fe 3d": {"electrons_per_atom": 6.8, "centre_eV": -2.53, "lower_mark_eV": -4.1, "upper_mark_eV": -0.9}, "Al 3p": {"electrons_per_atom": 2.4, "centre_eV": -2.83, "lower_mark_eV": -6.0, "upper_mark_eV": -0.8}}, "states_at_the_fermi_level_per_eV_per_atom": 0.57, "mean_states_per_eV_per_atom_in_ranges_from_the_fermi_level": {"−1.5 to 0 eV": 0.79, "−0.3 to 0 eV": 0.44, "0 to 0.3 eV": 0.81, "0 to 1.5 eV": 0.82}, "shares_at_the_fermi_level_percent": {"Fe 3d": 45, "Hf 5d": 37, "Al 3p": 8, "the rest": 10}, "states_at_the_fermi_level_per_eV_per_atom_of_its_element": {"Hf 5d": 0.53, "Fe 3d": 0.64, "Al 3p": 0.21}}, "ground_state": {"method": "r²SCAN", "program": "our DFT code", "energy_above_hull_meV_per_atom": 190, "magnetic_order": "ferromagnetic"}, "notes_on_the_results": {"notes": ["Within 1.5 eV of the Fermi level the density of states, per eV and atom and averaged over about 0.1 eV, is highest (1.37) at the lower end of that range. Within 1.5 eV of the Fermi level it is lowest (0.43) at −0.20 eV."]}, "run_times": {"this_property": ["Our DFT code, r²SCAN single point with density of states (5 atoms, 1,100 k-points, 19×19×19 k-mesh for the density of states, spin-polarised): 60 s on 16 vCPUs (AMD EPYC)."]}}